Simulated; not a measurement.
{"step": "MoO2I2* → MoO2I* + I*", "covered_by": "CO*, 12 in the cell, or 10.7 a nm²", "face": "Mo(110)", "about": "Part of a network of reactions for the thermal atomic layer deposition of Mo on itself. The slab was cut from the crystal at rev-vdW-DF2's lattice (a = 3.149 Å), and is 6.7 Å thick, with its lowest 50% of atoms held. In rev-vdW-DF2's tests of this slab with Cl, CO and an adatom, a finer k-mesh than the energies' moved an energy of adsorption by up to 0.03 eV (1.5%), a wider cell (where the site was the same) by 0.02 eV (0.8%), and more held layers by 0.02 eV (0.9%), where the percentages are of those energies' mean size. ", "method": "Plane-wave PAW DFT in our DFT code. rev-vdW-DF2 made the structures and vibrations, from starts that learned potentials proposed, and r²SCAN+rVV10, optB88-vdW and RPBE are single points on those structures. optB88-vdW is close kin to rev-vdW-DF2, so their agreement shows little. RPBE has no dispersion, so it binds large fragments too weakly, to the slab and to each other. A star marks what is adsorbed. Energies are electronic, with no zero-point energy unless they say so. PET-MAD ran with D3 dispersion. The slab is Mo64, with its lowest 32 atoms held, in a cell of 1.12 nm² by 25 Å, with a dipole correction. Its k-mesh is 2×2 shifted for structures and 3×3 for energies, which are extrapolated from a Gaussian smearing of 0.2 eV. Each energy had a search for lower electronic states. rev-vdW-DF2's also tested for a magnet, and the other methods have spin only where it found one. In a bond or a structure the slab's atoms are marked (s) and the layer's (l), and z is from the slab's highest atom under the layer alone. Atoms count as bonded within 1.22 times the sum of their covalent radii plus 0.1 Å, and hollows of different stacking aren't told apart. Wavenumbers are with the slab held still, so by the reduced mass the stretch of a bond to one of its atoms is too low, by up to about half where that atom is much the lighter. The layer is held still too, so the stretch of a heavy atom's bond to one of its light atoms can be several times too low. The layer's copies are spectators, and whatever the equation names is added to them. Every structure has that same count, which stay whole on the slab but are arranged anew, and its energy is taken against the layer alone, as its own search arranged it, which needn't be the lowest way. What is added can squeeze the spectators into the rest of a small cell, which can cost more than on a wide face at this coverage. Only a metal atom that is added, bare or in a complex, may bond to spectators, and not if one of its ligands is their like. Any other bond to one counts as another species, and so as another step. Whether such a layer would form, or last at a process's temperature, isn't tested here. Each reactant and product is at its lowest found, in a cell of its own with the whole layer. But MoO2I2* was sought by landing the free molecule, so a lower form may lie behind a barrier. A path may pass through such a form, and the values still count from the given one.", "the_layer_alone_in_rev-vdW-DF2": {"copies_by_their_bonds": {"C to 1 Mo": 8, "C to 3 Mo": 4}}, "search": "The learned potential PET-MAD began 18 scans and 40 guesses with the bonds half made, tried tops in 112 further arrangements of the spectators, and refined the lowest. DFT tried 2 of its lowest paths, and a lower one may exist. Moves between sites, of the spectators too, are taken to be faster than the step.", "known_errors": ["Against 15 barriers of small molecules on Ru, Rh, Ir and NiAl, derived from measurements (three are those of functionals that match molecular beams, one of them RPBE), the mean absolute error was 0.41 eV (46% of the mean size) in rev-vdW-DF2, 0.50 (55%) in r²SCAN+rVV10, 0.35 (39%) in optB88-vdW and 0.16 (18%) in RPBE. On average rev-vdW-DF2 put the 7 from the gas 0.56 eV (77%) too low, the 5 splittings on the surface 0.29 eV (31%) too low and the 3 recombinations 0.28 eV (22%) too high. In rev-vdW-DF2, 29 differences between them of over 0.2 eV (0.87 on average) were 58% off, and 86% had the right sign. So rev-vdW-DF2 missed our pass mark (0.2 eV and 25%, with differences under 50% off and 85% right in sign). RPBE met it. Trends between faces are barely tested. No measured case had a halogen, a precursor or a large ligand, or was on Mo or a silicide.", "In all 26 whole reactions that were checked against tabulated enthalpies (of metal halides, carbonyls and RuO₄), all four methods put the way from the gaseous precursor to the film too far uphill, by a mean 1.6 to 1.9 eV a molecule (47% to 57% of the mean size). Their spread doesn't show this error, and how it's shared among the steps is unknown.", "That check is of clean faces. Among spectators only two values were checked, water's binding among O on Ru and CO's barrier to burning among O on Rh (with 0.44 of a layer, against the measured 0.5), and the mean absolute error was 0.18 eV (20% of the mean size) in rev-vdW-DF2, 0.33 (37%) in r²SCAN+rVV10, 0.18 (21%) in optB88-vdW and 0.27 (30%) in RPBE. These are too few for a pass.", "A lower arrangement may exist. A fragment that is no step's reactant has seldom had such a start.", "Of 161 random states and tops on covered faces, a search twice as long from another seed found one lower by over 0.1 eV for 29 (18%), by 1.12 eV at most, and only a higher one for 25. It found one for 1 of the 2 that had none.", "In 14 random cases with no spin in the narrower cells, VASP's r²SCAN+rVV10 gave the saddles' heights over their two ends within 0.008 eV of this program's on average (1.0% of their mean size), and 0.04 eV at worst."], "outcome": "The top is a saddle that was converged on DFT's forces, with a negative curvature along its mode. DFT relaxations from its two sides gave the structures before and after it. Those could stop at 0.05 eV/Å, so either may be a shelf and no true minimum.", "top_above_the_reactants_eV": {"covered": {"r²SCAN+rVV10": 1.45, "optB88-vdW": 1.24, "RPBE": 1.25}, "clean": {"rev-vdW-DF2": 0.35, "r²SCAN+rVV10": 0.39, "optB88-vdW": 0.29, "RPBE": 0.33}}, "top_above_the_free_molecule_eV": {"covered": {"r²SCAN+rVV10": -0.96, "optB88-vdW": -0.14, "RPBE": 3.33, "signs": "differ, but only by RPBE's"}, "clean": {"rev-vdW-DF2": -5.93, "r²SCAN+rVV10": -6.62, "optB88-vdW": -5.85, "RPBE": -3.69}}, "rise_of_the_top_from_the_clean_face_eV": {"r²SCAN+rVV10": 5.66, "optB88-vdW": 5.71, "RPBE": 7.02, "signs": "agree"}, "entrance": "PET-MAD pressed the molecule through the layer onto the slab and lifted it off in several ways, and DFT relaxed only the highest point of the lowest one or two, with the height of its centre held and springs that keep its bonds from stretching far, which can raise it. A point whose layer then moved by over 0.8 Å is passed over, so the easiest way in may be lower. It lay 3.5 Å from the slab, and at -0.03 eV against the free molecule in rev-vdW-DF2. So no clear barrier over the gas was seen, but the potential may hide one further in.", "rates": {"about": "By transition-state theory, at kT/h over the highest in free energy of the top and the two sides, with no tunnelling, diffusion or count of equivalent paths. Where two fragments meet, a constant is per site, and is to be multiplied by both coverages. The adsorbate's atoms vibrate harmonically on a rigid slab, with imaginary modes and those under 50 cm⁻¹ raised to that, which understates the entropy of what is loosely bound. They leave out the layer's own vibrations and the entropy of its arrangements. The products apart have no energy here, so no rise to them is counted.", "°C": [200, 300, 400], "forward": {"rev-vdW-DF2_zero_point_change_to_the_top_eV": 0.0, "rev-vdW-DF2_prefactor_over_the_top_at_300_°C_per_s": "2.1e+12", "log10_rate_constant_per_s": {"rev-vdW-DF2": [-2.3, 0.3, 2.1], "r²SCAN+rVV10": [-3.1, -0.4, 1.5], "optB88-vdW": [-0.9, 1.4, 3.0], "RPBE": [-1.0, 1.3, 3.0], "range": [2.2, 1.8, 1.5], "range_without_RPBE": [2.2, 1.8, 1.5]}}, "from_the_gas": {"about": "Of an ideal gas that is trapped at every collision, and then either leaves or takes this step, on 15 sites a nm². It assumes a free way to where the path begins, which may be a ready hole in the layer, so the real chance may be orders of magnitude lower.", "collisions_per_site_and_s_at_10_Pa": [4100.0, 3800.0, 3500.0], "log10_chance_per_collision_if_the_way_in_is_free": {"rev-vdW-DF2": [-3.3, -3.9, -4.3], "r²SCAN+rVV10": [0.0, -0.1, -0.6], "optB88-vdW": [-6.4, -6.5, -6.6], "RPBE": [-43.5, -37.1, -32.6], "range": [43.5, 37.0, 32.0], "range_without_RPBE": [6.4, 6.4, 6.0]}}}, "in_rev-vdW-DF2": {"apart": {"MoO2I2*": "Mo to 4 Mo; I to 3 Mo; O to 3 Mo (×2); Mo to a spectator's C; Mo to a spectator's O", "I*": "I to 4 Mo"}, "along_the_path": {"before": {"eV_against_the_top_on_the_structures_mesh": -0.12, "parting_Mo1–I3_Å": 3.06, "bonded": "Mo to 2 Mo; I to 3 Mo; O to 3 Mo; O to 1 Mo; Mo to a spectator's C"}, "top": {"eV_against_the_top_on_the_structures_mesh": 0.0, "parting_Mo1–I3_Å": 3.56, "bonded": "Mo to 3 Mo; I to 3 Mo; O to 3 Mo; O to 1 Mo; Mo to a spectator's C"}, "after": {"eV_against_the_top_on_the_structures_mesh": -0.26, "parting_Mo1–I3_Å": 3.92, "bonded": "Mo to 3 Mo; I to 3 Mo; O to 3 Mo; O to 1 Mo; Mo to a spectator's C (×2); Mo to a spectator's O"}}, "at_the_top": {"bonds_to_the_slab_Å": {"Mo1–Mo(s)": [2.69, 3.13, 3.32], "I3–Mo(s)": [2.81, 2.82, 2.93], "O4–Mo(s)": [2.1, 2.11, 2.14], "O5–Mo(s)": [1.99]}, "own_bonds_Å": {"Mo1–I2": 2.62, "Mo1–O4": 1.99, "Mo1–O5": 1.81}, "bader_charge_e": -0.78, "bader_charges_e": {"Mo1": 1.65, "I2": -0.25, "I3": -0.17, "O4": -1.09, "O5": -0.92}, "work_function_eV": {"the_layer_alone": 6.63, "with_it": 5.98}, "wavenumbers_cm-1": "22 38 82 94 112 117 132 202 271 274 388 429 449 562 690", "to_the_nearest_spectators_Å": ["Mo1–C(l) 2.01", "O5–C(l) 2.44", "O4–C(l) 2.52"], "structure_Å": "Mo1 0.00 0.00 2.36; I2 0.24 -0.77 4.85; I3 2.59 -2.44 2.32; O4 1.60 0.23 1.19; O5 -0.32 1.74 1.97; Mo(s) -0.70 1.96 0.03; Mo(s) 0.31 -0.59 -0.24; Mo(s) -2.38 -0.67 0.14; Mo(s) 1.12 -3.24 0.06; Mo(s) 3.94 -3.29 0.00; Mo(s) 3.03 -0.75 -0.02; Mo(s) 2.02 1.87 -0.11; C(l) -0.76 -1.59 1.39; C(l) -2.63 2.52 1.85; C(l) 3.75 1.43 1.72"}}, "notes": ["In RPBE the reactant lies above the free molecule at this structure, so barriers and rates from that state mean little there."], "doubts": ["Some of these results are doubtful; see the notes after them."], "notes_on_the_results": {"doubts": ["On PET-MAD 109 of 112 starts of MoO2I2* on the clean face broke up, so it may split as it lands. Its state is only the lowest that stayed whole.", "On a rigid slab the saddle has no imaginary mode, so its lowest one is left out of the rates."]}, "run_times": ["a search for a fragment's layers with the learned potential PET-MAD (104 atoms): 2,762 s on 16 vCPUs (AMD EPYC).", "anneals by molecular dynamics, and relaxations with a learned potential, and not DFT (88 atoms): 91 s on one shared H100.", "relaxations with a learned potential, and not DFT (88 atoms): 1 s on one shared H100.", "rev-vdW-DF2 relaxation of a slab in our DFT code, 5 runs (88 atoms): 81 to 477 s each on 16 vCPUs (AMD EPYC, Intel Xeon).", "rev-vdW-DF2 single point on a slab in our DFT code, with a search for lower electronic states, 4 runs (88 to 93 atoms): 43 to 470 s each on 16 vCPUs (AMD EPYC, Intel Xeon).", "a search for a fragment's poses with the learned potential PET-MAD (69 atoms): 658 s on 16 vCPUs (AMD EPYC).", "a search for a step's saddles with the learned potential PET-MAD, 2 runs (69 to 93 atoms): 594 to 1,896 s each on 16 vCPUs (AMD EPYC).", "a search for a fragment's poses among spectators with the learned potential PET-MAD (93 atoms): 1,287 s on 16 vCPUs (Intel Xeon).", "rev-vdW-DF2 search for a saddle and its ends in our DFT code, with the learned potential PET-MAD choosing the steps (93 atoms): 880 s on 16 vCPUs (AMD EPYC).", "r²SCAN+rVV10 single point on a slab in our DFT code, with a search for lower electronic states, 2 runs (88 to 93 atoms): 214 to 244 s each on 16 vCPUs (AMD EPYC).", "optB88-vdW single point on a slab in our DFT code, with a search for lower electronic states, 2 runs (88 to 93 atoms): 65 to 182 s each on 16 vCPUs (AMD EPYC, Intel Xeon).", "RPBE single point on a slab in our DFT code, with a search for lower electronic states, 2 runs (88 to 93 atoms): 44 to 53 s each on 16 vCPUs (AMD EPYC).", "rev-vdW-DF2 force constants of an adsorbate by finite differences in our DFT code (93 atoms): 763 s on 16 vCPUs (Intel Xeon)."]}